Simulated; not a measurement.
{"formula": "CmBr3", "space_group": "Cmcm", "property": "refractive index and optical absorption", "method": {"name": "r²SCAN+rVV10 by independent particles, moved to HSE06's gap, without excitons, local fields, phonons or spin–orbit coupling", "program": "dft", "known_error": "We have no test on magnets, and in our tests on 54 other crystals with direct gaps over 1.2 eV, it missed the refractive index measured below the gap by 3% on average."}, "notes": ["In a magnet one shift for all transitions is crude, and those within an ion's own shell, which colour many such crystals, are missing. Local fields would lower the index and the absorption most for light polarised perpendicular to its layers. In our tests on four layered semiconductors, that index less the one within the layers was 0.2 to 0.6 too high, so a large birefringence may be half the real one, and a small one many times too small or of the wrong sign. If p, d or f levels of Cm form a band edge, spin–orbit coupling mixes them, which can brighten a weak or forbidden transition, though not one that parity forbids, and can shrink the spread between polarisations. r²SCAN+rVV10 misplaces the f levels of Cm, so the transitions from or to them are unreliable.", "Spin–orbit coupling, which is left out, narrows the band gap by an estimated 0.28 eV, and may move the onsets by as much.", "The onsets share the error of HSE06's gap. We have no test on such magnets, and in our tests on four magnetic dioxides of actinides HSE06 missed the measured gap by 0.3 eV on average.", "The remaining notes are on the crystal's structure and ground state.", "Nearly all the compounds of Cm from which the hull is built are copies of like elements' compounds, so a missing competing phase is likelier than usual.", "The gap of a halide in r²SCAN+rVV10 is typically 25 to 35% too narrow, by our tests.", "With spin–orbit coupling a gap in r²SCAN+rVV10 is usually too narrow, so it needn't be nearer the real one than the gap without.", "r²SCAN+rVV10 can choose the wrong magnetic order, or give one to a crystal that really has none."], "structure": {"cell": {"a": 4.046, "b": 12.669, "c": 9.12}, "sites": [["Cm", "4c", 0, 0.2431, 0.25], ["Br", "4c", 0, 0.5816, 0.25], ["Br", "8f", 0, 0.1452, 0.5653]], "relaxed_in": "r²SCAN+rVV10", "starting_structure": "a guess, made by putting other elements into another crystal's structure, with its cell estimated from like compounds, by learned potentials and a fit to DFT's volumes"}, "values": {"refractive_index_at_long_wavelengths": 2.07, "electronic_permittivity": 4.29, "refractive_index_at_589_nm": 2.13, "refractive_index_at_589_nm_by_polarisation": {"along a": 2.18, "along b": 2.06, "along c": 2.14}, "birefringence_at_long_wavelengths": 0.102, "birefringence_at_589_nm": 0.114, "abbe_number": 27, "onset_of_direct_absorption_at_1_per_μm_eV": 4.21, "onset_above_band_gap_eV": 0.31, "onset_of_direct_absorption_at_10_per_μm_eV": 4.63, "direct_absorption_at_589_nm_per_μm": 0, "efficiency_of_an_ideal_solar_cell_0.5_μm_thick_by_direct_absorption_percent": 0.0}, "ground_state": {"method": "r²SCAN+rVV10", "program": "dft", "energy_above_hull_meV_per_atom": 0, "magnetic_order": "antiferromagnetic"}, "notes_on_the_results": {"notes": ["Every transition is moved up by 1.14 eV, which makes the least direct gap 4.12 eV, as in HSE06. The band gap in HSE06 is 3.90 eV, and without phonons nothing is absorbed between the two.", "The transition across r²SCAN+rVV10's least direct gap is weak: its Kane energy 2|p|²/m is 0.07 eV, as a mean over polarisations (0.00 along a, 0.00 along b and 0.21 along c). That is summed over the 2 transitions within about 0.03 eV of the lowest. The first transition at that point whose mean Kane energy is 1 eV or more lies 1.43 eV higher.", "Some polarisation reaches 1 per μm at 4.17 eV, and at 4.28 eV all of them do, a spread of 0.11 eV. By axis, it is first reached at 4.26 eV along a, 4.28 eV along b and 4.17 eV along c.", "Up to 11 eV, the mean ε₂, smoothed by 0.1 eV, has a peak of 7.4 at 7.8 eV."]}, "run_times": {"this_property": ["HSE06 single point with band energies (16 atoms, 20 k-points, bands at 6 k-points, spin-polarised): 11 min on 16 vCPUs (Intel Xeon).", "r²SCAN+rVV10 single point with independent-particle optics, 2 runs (16 atoms, 96 k-points, spin-polarised): 40 s (1 k-point for the optics, 83 empty bands) and 12 min (131 empty bands, k·p interpolation between the k-points) on 16 vCPUs (AMD EPYC).", "Together these used 6.3 vCPU-hours."]}}